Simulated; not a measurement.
{"formula": "Cs2Zr(IO3)6", "space_group": "R-3", "property": "electric field gradients and quadrupole couplings", "method": {"name": "r²SCAN", "program": "dft", "known_error": "In our tests on 74 crystals, 83 quadrupole couplings of various elements lay typically 10% from the measured ones, and within 25% four times in five, though small ones can be far off."}, "notes": ["The gradients are for atoms at rest. Vzz is the tensor's principal value of largest size. A coupling is the size of eQVzz/h, for the isotope's tabulated quadrupole moment Q (Stone, IAEA, INDC(NDS)-0833, 2021). A site's number counts its element's sites in the structure's order.", "Spin–orbit coupling is left out, which can move the gradients at and beside I. In our tests it moved some heavy elements' by next to nothing, and Bi's in Bi₂Se₃ by over half.", "The remaining notes are on the crystal's structure and ground state.", "The gap in r²SCAN is typically 20 to 30% too narrow, by our tests."], "values": {"sites": {"Cs": {"Vzz_1e21_V_per_m2": 4.76, "asymmetry": 0.0, "isotope": "133Cs", "quadrupole_coupling_size_MHz": 0.395, "highest_NQR_line_MHz": 0.085}, "Zr": {"Vzz_1e21_V_per_m2": 0.34, "asymmetry": 0.0, "isotope": "91Zr", "quadrupole_coupling_size_MHz": 1.47, "highest_NQR_line_MHz": 0.44}, "I": {"Vzz_1e21_V_per_m2": -57.1, "asymmetry": 0.39, "Vzz_axis": "at 54° to its shortest bond (to O)", "isotope": "127I", "quadrupole_coupling_size_MHz": 949, "highest_NQR_line_MHz": 277}, "O1": {"Vzz_1e21_V_per_m2": 12.7, "asymmetry": 0.08, "isotope": "17O", "quadrupole_coupling_size_MHz": 7.88, "highest_NQR_line_MHz": 2.36}, "O2": {"Vzz_1e21_V_per_m2": 14.0, "asymmetry": 0.07, "isotope": "17O", "quadrupole_coupling_size_MHz": 8.69, "highest_NQR_line_MHz": 2.61}, "O3": {"Vzz_1e21_V_per_m2": 15.5, "asymmetry": 0.08, "isotope": "17O", "quadrupole_coupling_size_MHz": 9.62, "highest_NQR_line_MHz": 2.88}}}, "structure": {"cell": {"a": 11.858, "c": 11.83}, "sites": [["Cs", "6c", 0, 0, 0.3377], ["Zr", "3a", 0, 0, 0], ["I", "18f", 0.0187, 0.398, 0.7788], ["O", "18f", 0.0371, 0.1537, 0.1076], ["O", "18f", 0.0362, 0.5793, 0.3574], ["O", "18f", 0.0601, 0.5416, 0.1297]], "relaxed_in": "r²SCAN", "starting_structure": "a measured one from the Crystallography Open Database"}, "ground_state": {"method": "r²SCAN", "program": "dft", "energy_above_hull_meV_per_atom": 0, "magnetic_order": "none"}, "notes_on_the_results": {"notes": ["By Löwdin's projections, I's p orbital along the axis of Vzz holds 1.16 electrons, and the two across it 0.83 each on average. These counts move charge from anions to cations, so they compare only between sites with like neighbours, and to about 0.03 electron. In our tests such counts followed large changes of a gradient, but not always those of about 10%."]}, "run_times": {"this_property": ["r²SCAN single point with electric field gradients (27 atoms, 100 k-points): 12 s on 16 vCPUs (AMD EPYC).", "r²SCAN single point (27 atoms, 100 k-points): 15 s on 16 vCPUs (AMD EPYC).", "Together these used 7.2 vCPU-minutes."]}}